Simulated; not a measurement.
{"formula": "V3MoFe2", "space_group": "P4/mmm", "property": "Bader charges", "method": {"name": "r²SCAN, with Bader's analysis of the density", "program": "our DFT code", "known_error": "In our tests on over 100 crystals, our DFT code's and VASP's mean charges of an element differed by 0.01 e in the median, and by about 0.3 e at most, in perchlorates, where our DFT code's match a calculation with all the electrons."}, "notes": ["Sites are numbered by element in the order of the structure's list, and are given only where an element's atoms differ by 0.05 e or more.", "A Bader charge is not an oxidation state: in a salt it's usually smaller, and in an alloy it also counts how the atoms share the space.", "Our own script averages the atoms' charges, and gives any maximum of the density on a bond between two like atoms of a non-metal or metalloid to those atoms.", "Electrons between the atoms, as in an electride, count as an atom's unless the density has a maximum there.", "The remaining notes are on the crystal's structure and ground state.", "r²SCAN puts the magnetic metals Cr, Fe and Co too low in energy beside many of their compounds, so one that has been made can seem unstable, most of all where that element is among its competing phases.", "r²SCAN can give a metal moments that are too large, or that the real one lacks, and can choose the wrong order."], "values": {"mean_charges_e": {"V": 0.74, "Mo": -0.69, "Fe": -0.76}, "charges_of_unlike_sites_e": {"V1": 0.77, "V2": 0.72}, "mean_basin_volumes_Å3": {"V": 10.8, "Mo": 17.3, "Fe": 15.0}}, "structure": {"cell": {"a": 3.003, "c": 8.833}, "sites": [["V", "1a", 0, 0, 0], ["V", "2g", 0, 0, 0.329], ["Mo", "1d", 0.5, 0.5, 0.5], ["Fe", "2h", 0.5, 0.5, 0.163]], "relaxed_in": "r²SCAN", "starting_structure": "a calculated one from the Alexandria database"}, "ground_state": {"method": "r²SCAN", "program": "our DFT code", "energy_above_hull_meV_per_atom": 57, "magnetic_order": "ferrimagnetic"}, "run_times": {"this_property": ["Our DFT code, r²SCAN single point with Bader charges (6 atoms, 1,024 k-points, spin-polarised): 1.9 min on 4 vCPUs (Intel Xeon)."]}}